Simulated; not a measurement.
{"defect": "N in place of O", "place": "2.1 Å from the electrode's outer plane at interface 1", "stack": "amorphous HfO₂ between TiN(001) electrodes with 5.2 more O per nm²", "series": ["N in place of O, in a stack of amorphous HfO₂ between TiN(001) electrodes with 5.2 more O per nm², by its depth", "Impurities in place of O at interface 1, in a stack of amorphous HfO₂ between TiN(001) electrodes with 5.2 more O per nm², by the element", "N in place of O at the interface, for amorphous HfO₂ between electrodes, by the electrode"], "model": "The clean cell has 301 atoms and an area of 116 Å², with sides of 10.8 and 10.8 Å. It repeats the electrode and the oxide with no vacuum, so it's a shorted capacitor with two interfaces, whose outer planes of metal are 20.0 Å apart. The electrode is 5 atomic planes of rock-salt TiN(001). It has r²SCAN's lattice. The oxide has 6 O atoms beyond its formula for each interface. So thin a glass lies partly in layers along the electrodes. In r²SCAN this glass's bands lie about 0.3 eV higher in its middle than near its faces, which a charged defect feels, and which the given edges average out. The learned potential PET-MAD melted the oxide and cooled it over 19 ps to its bulk's density, with springs that kept the electrode whole and the layers from mixing. r²SCAN took the lowest of 3 such stacks, tried 14 local disturbances on it (none of the last round lowered it by over 0.06 eV), and relaxed its atoms and period. It is one model, and a real interface has many structures. A barrier comes from a straight line through the oxide's inner potentials, extended towards the metal, though in a glass they can bend. ", "method": "Plane-wave PAW DFT, with waves that fade out about a cutoff of 510 eV and end at 561, a shifted 2×2×1 k-mesh and 0.2 eV of Gaussian smearing, extrapolated to none. The meta-GGA r²SCAN relaxed all the atoms. The screened hybrid HSE06, the meta-GGA LAK and the GGA PBEsol are single points on its structures. Each functional's last run had a search for lower electronic states, and a free spin unless a note says otherwise. A hybrid gives the oxide the widest gap of these, and is the least suited to the metal. The learned potential PET-MAD relaxed 13 starts at this site. r²SCAN relaxed 3 of the resulting forms. Before r²SCAN's lowest form was chosen, another learned potential relaxed 64 distortions of the best so far, and r²SCAN relaxed 3 of the new forms that it gave. The lattice is the clean stack's. Every formation energy includes r²SCAN's step to a 4×4×1 mesh, which is −0.06 eV. The oxide's band edges are its bulk's in the same functional, lined up by the potential at its inner atoms. A glass's lie in the tails of its bands. The cell is neutral, so any charge on the defect comes from the electrodes, whose Fermi level sets it. Every value is for this cell's 8.6 × 10¹³ defects per cm², with no correction to a lone defect. Inside the oxide that density favours smaller charges, lowers a positive defect's levels and raises a negative one's. No value has vibrations or temperature.", "known_errors": "Against 10 measured barriers for electrons, in stacks with stoichiometric interfaces, HSE06 was 1.34 eV off on average (42% of their size), mostly too low. That failed our check, as it did no better between like cases than predicting no change. Against 8 measured barriers for electrons, in stacks with oxidised interfaces, HSE06 was 0.80 eV off on average (25% of their size), mostly too low. That failed our check, as it did no better between like cases than predicting no change. A defect's shift of the barrier had the measured sign in 9 of 9 cases in HSE06, as a median over sites, though 7 of those medians were under 0.1 eV. No formation energy or size of a shift was checked. Where this model's barriers differ from a real gate's, a defect inside the oxide can take another charge there, and its energy differs by about its charge times that. In r²SCAN, doubling the cell's area (at one k-point) lowered the formation energies of charged defects inside the oxide by 0.07 to 0.21 eV in HfO₂ (four cases, averaging 3.5% of their mean size) and by 0.4 to 0.5 eV in SiO₂ (three, 23%). It moved two in amorphous Al₂O₃ by −0.1 and +0.7 eV, the second of which had rebuilt the small cell's glass, and two at an interface by up to 0.06 eV. A harder search, from other random starts, agreed within 0.02 eV in 22 of 23 sampled cases, and lowered one O vacancy in a glass by 1.4 eV (23%). Both used only PET-MAD. Further starts from another learned potential lowered 5 of 50 cases by over 0.1 eV, by a median of 0.4 eV (19%) and up to 4.8, and the method says whether this case had those. No search annealed, so a lower form can still be missed, above all in a glass.", "notes": ["The barrier's shift is this form's, and not the defect's in general. In r²SCAN another form is 0.06 eV higher, and at this cell's density shifts it by +0.03 eV instead of +0.29.", "The defect's forces on r²SCAN's structure reach 0.7 eV/Å in HSE06, so a relaxation of its own would lower that energy."], "conventions": "A formation energy exchanges atoms with N₂ molecules and O₂ molecules. Edges and peaks count from the Fermi level, and the near atoms' places from the defect, with z rising through the oxide from interface 1 to 2. The barrier runs from the Fermi level to the oxide's conduction edge. The bands' shift fades towards a far electrode because the two are shorted. The barrier's shift follows that of the bands back to the nearer interface, and a positive one raises the electrode's effective work function. A peak is one in the density of Kohn–Sham states on the oxide's atoms near the defect, between −5 and +2.8 eV, and isn't a charge transition level. An orbital of both spins that lay wholly on those atoms would count as two states.", "the_site_in_the_clean_stack_in_r²SCAN": [{"atom": "O287", "bonds_angstrom": ["Ti 1.73", "Hf 2.22"], "bader_charge": -1.1}], "formation_energy_eV": {"HSE06": 4.11, "LAK": 4.33, "r²SCAN": 4.19, "PBEsol": 4.07}, "shift_of_that_barrier_eV": {"HSE06": 0.31, "LAK": 0.3, "r²SCAN": 0.29, "PBEsol": 0.27}, "agreement_of_the_functionals": {"formation_energy": "the same sign in all, with a spread of 0.26 eV, or 6% of its mean size", "shift_of_the_barrier": "the same sign in all, with a spread of 0.04 eV, or 14% of its mean size"}, "relaxed_structure": {"r²SCAN": {"bonds_angstrom": {"N302": {"Ti129": 1.74, "Hf164": 2.14, "Hf199": 2.75}}, "new_bonds_between_host_atoms_angstrom": {"N127–Hf164": 2.68}, "broken_bonds_angstrom": {"Hf164–O233": 3.18}, "largest_move_of_a_host_atom_angstrom": {"within 5 Å": 0.89, "beyond": 0.28}, "near_atoms_angstrom": {"N302": [0.0, 0.0, 0.0], "Ti129": [0.08, 0.16, -1.73], "Hf164": [0.26, 0.5], "Hf199": [-0.31, 2.41, 1.29], "O212": [0.54, -1.45, 2.34], "O294": [-2.17, 1.84, -0.02], "N127": [0.49, -1.92, -2.16], "O220": [-1.61, -2.47, -0.29], "O192": [2.35, -1.83, -0.14], "N111": [-1.98, -0.22, -2.25], "N121": [2.2, 0.59, -2.14], "O209": [-1.5, 1.21, 2.47], "O188": [1.5, 2.75, -0.06], "N122": [-0.31, 2.26, -2.18], "Hf266": [-3.02, 0.54, 1.35], "O145": [0.93, 1.45, 2.88], "O283": [-2.46, -1.33, 1.92]}}}, "other_minima_without_the_electronic_search": {"r²SCAN": [{"eV_higher": 0.05, "bonded_to": "one Hf and one Ti"}, {"eV_higher": 0.75, "bonded_to": "two Ti, one Hf and one N"}]}, "electrons": {"HSE06": {"those_edges_as_the_layer_of_defects_shifts_them_eV": {"valence": -2.56, "conduction": 2.99}, "peaks_that_it_adds_in_that_gap": [{"eV": -2.12, "state": "filled", "states_on_the_near_atoms": 1.3, "mostly_on": ["N302"]}], "bader_electrons_gained_by_the_electrode": -0.1, "bader_charges": {"N302": -1.44, "Ti129": 1.99, "Hf164": 2.7, "Hf199": 2.79}, "their_changes_from_the_clean_stack": {"Ti129": -0.12, "Hf164": -0.06, "Hf199": -0.02}, "spin_on_the_near_atoms_muB": 0.0, "shift_of_the_oxide's_bands_eV_by_distance_from_that_interface": {"5 Å": 0.22, "8 Å": 0.23, "10 Å": 0.21, "13 Å": 0.17, "16 Å": 0.12}}, "LAK": {"those_edges_as_the_layer_of_defects_shifts_them_eV": {"valence": -1.93, "conduction": 2.65}, "peaks_that_it_adds_in_that_gap": [{"eV": -1.71, "state": "filled", "states_on_the_near_atoms": 2.1, "mostly_on": ["N302"]}], "bader_electrons_gained_by_the_electrode": -0.11, "bader_charges": {"N302": -1.45, "Ti129": 1.99, "Hf164": 2.71, "Hf199": 2.79}, "their_changes_from_the_clean_stack": {"Ti129": -0.11, "Hf164": -0.05, "Hf199": -0.02}, "spin_on_the_near_atoms_muB": 0.0, "shift_of_the_oxide's_bands_eV_by_distance_from_that_interface": {"5 Å": 0.21, "8 Å": 0.22, "10 Å": 0.2, "13 Å": 0.16, "16 Å": 0.12}}, "r²SCAN": {"those_edges_as_the_layer_of_defects_shifts_them_eV": {"valence": -1.86, "conduction": 2.59}, "peaks_that_it_adds_in_that_gap": [{"eV": -1.68, "state": "filled", "states_on_the_near_atoms": 2.5, "mostly_on": ["N302"]}], "bader_electrons_gained_by_the_electrode": -0.09, "bader_charges": {"N302": -1.41, "Ti129": 1.94, "Hf164": 2.65, "Hf199": 2.74}, "their_changes_from_the_clean_stack": {"Ti129": -0.11, "Hf164": -0.06, "Hf199": -0.02}, "spin_on_the_near_atoms_muB": 0.0, "shift_of_the_oxide's_bands_eV_by_distance_from_that_interface": {"5 Å": 0.21, "8 Å": 0.21, "10 Å": 0.19, "13 Å": 0.16, "16 Å": 0.11}}, "PBEsol": {"those_edges_as_the_layer_of_defects_shifts_them_eV": {"valence": -1.61, "conduction": 2.28}, "peaks_that_it_adds_in_that_gap": "none found", "bader_electrons_gained_by_the_electrode": -0.08, "bader_charges": {"N302": -1.33, "Ti129": 1.83, "Hf164": 2.54, "Hf199": 2.62}, "their_changes_from_the_clean_stack": {"Ti129": -0.1, "Hf164": -0.06, "Hf199": -0.02}, "spin_on_the_near_atoms_muB": 0.0, "shift_of_the_oxide's_bands_eV_by_distance_from_that_interface": {"5 Å": 0.2, "8 Å": 0.2, "10 Å": 0.18, "13 Å": 0.15, "16 Å": 0.11}}}, "run_times": ["search of the defect's forms with the learned potential PET-MAD (301 atoms): 147 s on 16 vCPUs (AMD EPYC).", "relaxation with r²SCAN, 8 runs (301 atoms): 154 to 971 s each on 16 vCPUs (AMD EPYC).", "single point with r²SCAN, 4 runs (301 atoms): 286 to 1,985 s each on 32 vCPUs (AMD EPYC).", "relaxations with a learned potential, and not DFT (301 atoms): 13 s on one shared H100.", "single point with HSE06, 2 runs (301 atoms): 251 to 254 s each on one H200.", "single point with LAK, 2 runs (301 atoms): 704 to 1,528 s each on 32 vCPUs (AMD EPYC).", "single point with PBEsol, 2 runs (301 atoms): 631 to 900 s each on 32 vCPUs (AMD EPYC)."]}